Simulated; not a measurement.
{"formula": "SrMg30CrO32", "space_group": "P4/mmm", "property": "refractive index and optical absorption", "method": {"name": "r²SCAN+U by independent particles, moved to HSE06's gap, without excitons, local fields, phonons or spin–orbit coupling", "program": "dft", "known_error": "We have no test on magnets, and in our tests on 54 other crystals with direct gaps over 1.2 eV, it missed the refractive index measured below the gap by 3% on average."}, "notes": ["In a magnet one shift for all transitions is crude, and those within an ion's own shell, which colour many such crystals, are missing.", "The onsets share the error of HSE06's gap. In our tests on 44 magnetic insulators of 3d metals, HSE06 missed the measured gap, mostly an edge of absorption, by 0.7 eV on average, and was usually too wide.", "The remaining notes are on the crystal's structure and ground state.", "In our tests on oxides, the gap in r²SCAN with a U missed measured ones by 0.5 eV on average, and was about as often too wide as too narrow.", "r²SCAN+U can choose the wrong magnetic order, or give one to a crystal that really has none."], "caution": "Some of these results are doubtful; see the notes after them.", "structure": {"cell": {"a": 8.523, "c": 8.484}, "sites": [["Sr", "1a", 0, 0, 0], ["Mg", "1c", 0.5, 0.5, 0], ["Mg", "1d", 0.5, 0.5, 0.5], ["Mg", "2e", 0, 0.5, 0.5], ["Mg", "2f", 0, 0.5, 0], ["Mg", "4j", 0.2552, 0.2552, 0], ["Mg", "4k", 0.251, 0.251, 0.5], ["Mg", "8s", 0.2569, 0, 0.2549], ["Mg", "8t", 0.2508, 0.5, 0.2507], ["Cr", "1b", 0, 0, 0.5], ["O", "2g", 0, 0, 0.2691], ["O", "2h", 0.5, 0.5, 0.2506], ["O", "4i", 0, 0.5, 0.2523], ["O", "4l", 0.2703, 0, 0], ["O", "4m", 0.2615, 0, 0.5], ["O", "4n", 0.2539, 0.5, 0], ["O", "4o", 0.2521, 0.5, 0.5], ["O", "8r", 0.2496, 0.2496, 0.2499]], "relaxed_in": "r²SCAN+U (U = 1 eV on Cr)", "starting_structure": "a calculated one from the Materials Project"}, "values": {"refractive_index_at_long_wavelengths": 1.71, "electronic_permittivity": 2.92, "refractive_index_at_589_nm": 1.73, "refractive_index_at_589_nm_by_polarisation": {"across c": 1.72, "along c": 1.73}, "birefringence_at_long_wavelengths": 0.005, "birefringence_at_589_nm": 0.005, "abbe_number": null, "onset_of_direct_absorption_at_1_per_μm_eV": 6.39, "onset_above_band_gap_eV": 3.96, "onset_of_direct_absorption_at_10_per_μm_eV": 6.91, "direct_absorption_at_589_nm_per_μm": 0, "efficiency_of_an_ideal_solar_cell_0.5_μm_thick_by_direct_absorption_percent": 0.5}, "ground_state": {"method": "r²SCAN+U", "program": "dft", "energy_above_hull_meV_per_atom": 59, "magnetic_order": "ferromagnetic", "kind_of_order_is_decided_in_this_method": false}, "notes_on_the_results": {"notes": ["Every transition is moved up by 1.09 eV, which makes the least direct gap 2.48 eV, as in HSE06. The band gap in HSE06 is 2.43 eV, and without phonons nothing is absorbed between the two. The calculated cell is nearly 32 copies of a smaller one, whose bands it folds together, so the least direct gap here may be an indirect gap of that smaller cell.", "The transition across r²SCAN+U's least direct gap, at Γ in this cell's folded zone, is forbidden or nearly so: its Kane energy 2|p|²/m is under 0.01 eV. No transition at that point up to 3.0 eV higher has a mean Kane energy of 1 eV.", "Direct absorption that is under 1 per μm, but can still matter in a thick piece, begins at the least direct gap of 2.48 eV.", "Some polarisation reaches 1 per μm at 5.24 eV, but from 5.27 to 6.05 eV none does, and only at 6.44 eV do they all. By axis, it is first reached at 5.24 eV across c and 6.44 eV along c. In between, the strongest absorption falls back to 0.48 per μm, at 5.46 eV.", "The mean index rises by 0.0126 from 656 to 486 nm, for an Abbe number of 57.7, which doesn't count, since the crystal absorbs at or near those wavelengths.", "Sunlight (AM1.5G) offers 7.1 mA/cm² above the band gap of 2.43 eV, of which a film 500 nm thick on a mirror, with no reflection at its front, absorbs 0.2. With only the radiative loss of a perfect absorber with that gap, a film's efficiency would be 0.5%.", "A weaker band lies below the main absorption, and the onset at 1 per μm may be either's.", "The remaining notes are on the crystal's structure and ground state.", "The lowest calculated mixture of competing phases rests on the fitted energy of Cr, with which that metal's compounds are usually off by 0.1 eV for each of its atoms, and seldom by over 0.3. Alloys and other metal-rich compounds of Cr are left out in r²SCAN+U, and one of them might lower the mixture.", "The magnetic order is undecided, since the lowest states are too close to rank with confidence. The spins lie 8.5 Å or more apart and hardly couple, so they would be paramagnetic at all but the lowest temperatures.", "The gap depends on the order: in r²SCAN+U and on the same k-points, another state, with opposed spins and no net moment, has a gap that is 0.05 eV wider."]}, "run_times": {"this_property": ["HSE06 single point with band energies (64 atoms, 8 k-points, bands at 2 k-points, spin-polarised): 60 s on 32 vCPUs (Intel Xeon).", "r²SCAN+U single point with independent-particle optics (64 atoms, 72 k-points, 36-point k-mesh for the optics, 422 bands, k·p interpolation between the k-points, spin-polarised): 3.4 min on 16 vCPUs (Intel Xeon).", "r²SCAN+U single point with independent-particle optics (64 atoms, 72 k-points, 1 k-point for the optics, 86 empty bands, spin-polarised): 2.1 min on 16 vCPUs (Intel Xeon).", "Together these used 2.0 vCPU-hours."]}}